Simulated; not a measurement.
{"formula": "CuCrF5", "space_group": "C2/m", "property": "band gap", "method": {"name": "HSE06, without phonons or spin–orbit coupling", "program": "dft", "known_error": "In our tests on 44 magnetic insulators of 3d metals, HSE06 missed the measured gap, mostly an edge of absorption, by 0.7 eV on average, and was usually too wide."}, "notes": ["Whether the gap is direct is judged in the zone of the magnetic cell, which is twice as large as the crystal's primitive cell and folds its bands.", "Excitations within a partly filled d shell can absorb light far below this gap.", "The remaining notes are on the crystal's structure and ground state.", "r²SCAN+U can choose the wrong magnetic order, or give one to a crystal that really has none."], "structure": {"cell": {"a": 6.925, "b": 7.524, "c": 3.792, "beta": 114.24}, "sites": [["Cu", "2a", 0, 0, 0], ["Cr", "2b", 0, 0.5, 0], ["F", "2d", 0, 0.5, 0.5], ["F", "4g", 0, 0.2477, 0], ["F", "4i", 0.1976, 0, 0.7659]], "relaxed_in": "r²SCAN+U (U = 1 eV on Cr)", "starting_structure": "a calculated one from the Alexandria database"}, "values": {"band_gap_eV": 4.26, "gap_type": "direct", "least_direct_gap_eV": 4.26, "sizes_of_the_largest_moments_within_atomic_spheres_μB": {"Cr": 2.42, "Cu": 0.82}}, "ground_state": {"method": "r²SCAN+U", "program": "dft", "energy_above_hull_meV_per_atom": 37, "band_gap_eV": 1.69, "magnetic_order": "antiferromagnetic"}, "notes_on_the_results": {"notes": ["The remaining notes are on the crystal's structure and ground state.", "The crystal's relaxation began in space group Immm with 7 atoms in the primitive cell, and didn't keep that symmetry."]}, "run_times": {"this_property": ["HSE06 single point with band energies (14 atoms, 45 k-points, bands at 5 k-points, spin-polarised): 17 s on 16 vCPUs (AMD EPYC)."]}}